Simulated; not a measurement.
{"formula": "Ti3SiC2", "space_group": "P6_3/mmc", "property": "sound speeds, the Debye temperature, and rough estimates of the thermal conductivity", "method": {"name": "Christoffel's equation for sound, starting from the crystal as relaxed in optB88-vdW", "program": "VASP 6.6.1", "run_in": "optB88-vdW", "by_quantity": ["Debye temperature, longitudinal speed of sound, transverse speed of sound: optB88-vdW, from the elastic constants"], "in_general": "The elastic constants, from strained cells in the ground state's own method, give the speeds and the Debye temperature. Cahill's model gives the conductivity of a glass, and Slack's formula a rough one for the crystal, with no scattering calculated and the anharmonicity guessed from Poisson's ratio. In our test on 51 measured crystals, with r²SCAN's elastic constants, Slack's was typically off by a factor of 2.6, either way. The ground state's own program gives the stresses. Our own scripts fit the elastic constants to them, and apply the published formulas."}, "values": {"longitudinal_sound_speed_of_a_polycrystal_in_km/s": 9.05, "shear_sound_speed_of_a_polycrystal_in_km/s": 5.54, "Debye_mean_of_the_sound_speeds_in_km/s": 6.11, "highest_sound_speed_in_any_direction_in_km/s": 9.16, "lowest_sound_speed_in_any_direction_in_km/s": 5.31, "acoustic_impedance_of_a_polycrystal_in_MRayl": 40.6, "Debye_temperature_from_the_elastic_constants_in_K": 793, "least_lattice_thermal_conductivity_at_300_K_by_Cahill's_model_in_W/(m_K)": 1.49, "lattice_thermal_conductivity_at_300_K_by_Slack's_formula_in_W/(m_K)": null}, "structure": {"cell": {"a": 3.078, "c": 17.684}, "sites": [["Ti", "2a", 0, 0, 0], ["Ti", "4f", "1/3", "2/3", 0.1349], ["Si", "2b", 0, 0, 0.25], ["C", "4f", "1/3", "2/3", 0.5724]], "relaxed_in": "optB88-vdW", "starting_structure": "a measured one from the Crystallography Open Database"}, "notes_on_the_results": {"notes": ["Sound, from the elastic constants by VASP's optB88-vdW: in a polycrystal 9.05 km/s lengthwise and 5.54 in shear, from a bulk modulus of 184 GPa, a shear modulus of 137 GPa and a density of 4.48 g/cm³. Its acoustic impedance is 40.6 MRayl.", "The three waves' speeds in km/s are 8.98, 5.73 and 5.50 along a; 8.80, 5.73 and 5.73 along c. Over all directions they range from 5.31 to 9.16.", "Debye temperature: 793 K, from a mean speed of 6.11 km/s, which is over the single crystal's directions and weights the slowest waves most.", "Cahill's model gives 1.49 W/(m K) at 300 K for the conductivity that its lattice would have as a glass, which is roughly the least that it could have.", "In optB88-vdW it is a metal, whose electrons carry and scatter heat, so Slack's estimate is left out."]}, "run_times": {"this_calculation": ["The learned potential PET-OMat, finite-difference Hessian to precondition DFT's relaxation, 4 runs (12 atoms): 10 to 13 s each on 4 vCPUs (Intel Xeon), summing to 46 s.", "VASP, optB88-vdW relaxation in a fixed cell for the elastic constants, 4 runs (12 atoms, 1,444 k-points): from 7.4 min (2 steps) to 32 min (3 steps) on 16 vCPUs, summing to 80 min.", "Together these used 21 vCPU-hours."]}}